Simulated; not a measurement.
{"formula": "La3GaO6", "space_group": "Cmc2_1", "property": "Seebeck coefficient against doping and temperature", "of": {"carriers": "holes"}, "method": {"name": "Boltzmann equation at a constant relaxation time, on r²SCAN's bands with spin–orbit coupling", "program": "The DFT code and BoltzTraP2 26.3.1"}, "notes": ["BoltzTraP2 interpolated the bands from 104 k-points that symmetry leaves distinct, and misses further points near the edges by about 2 meV.", "Each mass is that of one parabolic band with as many holes and the same conductivity or Seebeck coefficient.", "The values without an axis are for grains of all orientations side by side.", "While one sign of carrier conducts, the coefficient depends on how the relaxation time changes with energy, and not on its length. The second set of values has scattering in proportion to the density of states, which in doped crystals missed measurements by more, nearly always falling short, and sometimes had the wrong sign.", "Doping only moves the Fermi level in the static crystal's bands, which is crude at 10²¹ per cm³. Phonon drag and polarons are left out, and whether the crystal can be so doped or so heated isn't calculated.", "The remaining notes are on the crystal's structure and ground state.", "The gap in r²SCAN is typically 20 to 30% too narrow, by our tests."], "caution": "Some of these results are doubtful; see the notes after them.", "structure": {"cell": {"a": 9.404, "b": 11.829, "c": 5.684}, "sites": [["La", "4a", 0, 0.1053, 0], ["La", "8b", 0.1937, 0.3929, 0.0375], ["Ga", "4a", 0, 0.3085, 0.5752], ["O", "4a", 0, 0.286, 0.2537], ["O", "4a", 0, 0.4547, 0.6992], ["O", "8b", 0.1516, 0.2402, 0.7365], ["O", "8b", 0.159, 0.0114, 0.2719]], "relaxed_in": "r²SCAN", "starting_structure": "a calculated one from the Materials Project"}, "values": {"net_doping_per_cm3": [1e+18, 1e+19, 1e+20, 1e+21], "seebeck_coefficient_microvolt_per_K": {"300 K": [721, 523, 325, 133], "600 K": [790, 592, 394, 198], "900 K": [834, 635, 437, 241]}, "seebeck_coefficient_with_scattering_by_density_of_states_microvolt_per_K": {"300 K": [683, 485, 289, 98], "600 K": [751, 553, 355, 158], "900 K": [795, 597, 399, 202]}, "seebeck_coefficient_by_axis_microvolt_per_K": {"a": {"300 K": [744, 546, 348, 152], "600 K": [824, 626, 428, 234], "900 K": [872, 673, 475, 279]}, "b": {"300 K": [684, 486, 290, 116], "600 K": [800, 602, 405, 220], "900 K": [864, 666, 468, 276]}, "c": {"300 K": [723, 524, 326, 131], "600 K": [780, 581, 383, 184], "900 K": [815, 617, 419, 220]}}, "conductivity_over_relaxation_time_1e18_per_ohm_m_s": {"300 K": [0.0056, 0.056, 0.55, 4.7], "600 K": [0.0035, 0.035, 0.35, 3.1], "900 K": [0.0024, 0.024, 0.24, 2.2]}, "conductivity_over_relaxation_time_by_axis_1e18_per_ohm_m_s": {"a": {"300 K": [0.0024, 0.024, 0.24, 2.3], "600 K": [0.0019, 0.019, 0.19, 1.8], "900 K": [0.0015, 0.015, 0.15, 1.5]}, "b": {"300 K": [0.0022, 0.022, 0.21, 1.4], "600 K": [0.0012, 0.012, 0.12, 1.1], "900 K": [0.00094, 0.0094, 0.094, 0.89]}, "c": {"300 K": [0.012, 0.12, 1.2, 10], "600 K": [0.0074, 0.074, 0.73, 6.5], "900 K": [0.0048, 0.048, 0.47, 4.3]}}, "fermi_level_below_the_valence_band_top_eV": {"300 K": [-0.16, -0.1, -0.04, 0.03], "600 K": [-0.38, -0.26, -0.14, -0.02], "900 K": [-0.62, -0.45, -0.27, -0.08]}, "conductivity_mass_in_electron_masses": {"300 K": [5.0, 5.1, 5.1, 6.0], "600 K": [8.0, 8.1, 8.1, 9.1], "900 K": [12, 12, 12, 13]}, "seebeck_mass_in_electron_masses": {"300 K": [5.8, 5.8, 5.8, 5.1], "600 K": [5.0, 5.0, 4.9, 4.7], "900 K": [4.6, 4.6, 4.6, 4.5]}, "highest_power_factor_over_relaxation_time_1e10_W_per_m_K2_s": {"300 K": 9.2, "600 K": 12, "900 K": 13}, "doping_at_that_power_factor_per_cm3": {"300 K": 6e+20, "600 K": 1e+21, "900 K": 1e+21}, "seebeck_coefficient_at_that_power_factor_microvolt_per_K": {"300 K": 179, "600 K": 198, "900 K": 241}, "gap_of_these_bands_eV": 4.44}, "ground_state": {"method": "r²SCAN", "program": "dft", "energy_above_hull_meV_per_atom": 0, "magnetic_order": "none"}, "notes_on_the_results": {"notes": ["The holes are so heavy that they may hop rather than move in bands, which the calculation assumes.", "The bands have a gap of 4.44 eV, against a gap of 4.45 eV without spin–orbit coupling. r²SCAN puts empty f bands too low and filled ones too high, so these results would be unreliable if the narrow f bands of La lay near a band edge, which this calculation doesn't tell.", "Within 0.3 eV of their top, the valence bands have maxima at the zone-boundary point k = (0.5, 0.5, 0) (one valley, with one spin), at the zone-boundary point k = (0.5, 0.5, 0) (2 valleys, with one spin), at a point near k = (0.54, 0.21, 0) (2 valleys, with one spin, 0.06 eV lower), at the zone-boundary point k = (0.5, 0.5, 0) (one valley, with one spin, 0.08 eV lower) and further off at other points. Here k is in the reciprocal axes of the conventional cell. Valleys with a barrier of under 15 meV between them count as one. Where the coupling parts the spins, a valley that is named for a point may lie beside it.", "The highest power factor is sought among the dopings of 10¹⁷ to 10²¹ per cm³ that give the coefficient the carriers' own sign, and leave the Fermi level within 0.5 eV of the gap. At 600 and 900 K it is still rising at one of those limits."], "on_the_method": {"known_error": "In our only tests with gaps over 1 eV in r²SCAN, on three oxides and TiCoSb, whose gaps reach 2.2 eV, it fell short of all 14 measured coefficients, typically by a third."}}, "run_times": {"this_property": ["r²SCAN+SOC single point with band energies, 3 runs (20 atoms, 32 k-points): from 42 s (bands at 27 k-points) to 1.7 min (bands at 86 k-points) on 16 vCPUs (AMD EPYC), summing to 3.2 min.", "BoltzTraP2, band interpolation and Boltzmann transport (20 atoms, 52 bands, 104 irreducible k-points): 18 s on 4 vCPUs (Intel Xeon).", "BoltzTraP2, band interpolation and search for valleys (20 atoms, 52 bands, 104 irreducible k-points): 4 s on 4 vCPUs (Intel Xeon).", "Together these used 53 vCPU-minutes."]}}